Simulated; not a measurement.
{"formula": "MgAl3", "space_group": "Pm-3m", "property": "optical response and colour of a metal", "method": {"name": "r²SCAN", "program": "dft", "known_error": "In our tests on 21 metals, its reflectance near 633 nm missed the measured one by 4 percentage points in the median, but by 19 to 28 in copper, TiN and AuAl₂, and in an earlier test by 38 in VN."}, "notes": ["The spectrum is that of independent particles, without local fields or spin–orbit coupling. The free electrons' damping isn't calculated, but taken as 0.1 eV. The transitions between bands are smeared by 0.1 eV, and their lifetimes, which would smooth peaks and dips, are left out.", "A reflectance is a flat surface's at normal incidence, and the colour is that of its mirror reflection in daylight. They and ε are means over polarisations. The film is free-standing and has that mean ε, and the sunlight is AM1.5G. The sphere is far smaller than the wavelength, and a value for a range is a mean over photon energy. The dip is the lowest clear local minimum from 390 to 750 nm, and its place is only rough.", "The lowest plasmon is taken as the first energy at which ε₁ rises through zero with an ε₂ under 2, or under 5 if that zero is sharp. The strongest peak of energy loss can lie far higher. Over 8 eV ε₁ often grazes zero, so the plasmon can be many eV wide, and another zero could have counted. Its energy hasn't been tested against measurement."], "values": {"unscreened_plasma_energy_of_free_electrons_eV": 9.69, "lowest_plasmon_eV": 14.74, "interband_onset_eV": null, "reflectance_percent": {"450 nm": 88, "550 nm": 87, "633 nm": 85, "650 nm": 83}, "permittivity_at_633_nm": {"ε1": -52, "ε2": 45}, "dip_in_reflectance": {"wavelength_nm": 740, "reflectance_percent": 69}, "interband_ε2": {"0.5 eV": 70, "0.75 eV": 100, "1 eV": 88, "1.25 eV": 35, "1.5 eV": 26, "2 eV": 38, "3 eV": 7.4, "5 eV": 1.4}, "plasmonic_quality_−ε1/ε2_at_633_nm": 1.1, "colour_CIELAB": {"L*": 95, "a*": -1, "b*": -1, "C*": 1}, "sunlight_absorbed_by_an_opaque_piece_percent": 14, "daylight_through_a_10_nm_film_percent": 7, "absorption_of_a_small_sphere_in_water_um2_per_um3": {"400 to 700 nm": 3.5, "700 to 1350 nm": 1.7}, "mean_interband_ε2_from_800_to_2500_nm": 67}, "structure": {"cell": {"a": 4.104}, "sites": [["Mg", "1a", 0, 0, 0], ["Al", "3c", 0, 0.5, 0.5]], "relaxed_in": "r²SCAN", "starting_structure": "a calculated one from the Open Quantum Materials Database"}, "ground_state": {"method": "r²SCAN", "program": "dft", "energy_above_hull_meV_per_atom": 18, "magnetic_order": "none"}, "notes_on_the_results": {"notes": ["With the transitions between bands, the lowest plasmon lies at 14.74 eV, where the mean ε₁ rises through zero and ε₂, with the free electrons' part, is 0.05.", "Up to 8 eV, the mean ε₂ of the transitions between bands has local peaks of 113 at 0.8 eV and 65 at 1.8 eV. It is already over 1 at 0.3 eV, the lowest energy that is looked at, so no onset is given. A clear window, in which it stays under 1 just above the plasmon, is looked for only where the plasmon lies under 5 eV.", "Between 0.5 and 5 eV, a small sphere of it in water absorbs with its most prominent peak at 1.65 eV, where its cross-section for each volume is 4.6 μm² per μm³ and ε is −17 + 33i. By 5 eV that cross-section has risen further, to 37. The sphere's plasmon needs ε₁ near −3.5 and a small ε₂."]}, "run_times": {"this_property": ["r²SCAN single point with independent-particle optics (4 atoms, 864 k-points, 34 bands, k·p interpolation between the k-points): 17 s on 4 vCPUs (AMD EPYC)."]}}